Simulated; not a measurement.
{"formula": "BaPt4Ga6", "space_group": "P-6m2", "property": "electric field gradients and quadrupole couplings", "method": {"name": "r²SCAN", "program": "dft", "known_error": "These runs use's own PAW data, which differ from the ground state's."}, "notes": ["The gradients are for atoms at rest. Vzz is the tensor's principal value of largest size. A coupling is the size of eQVzz/h, for the isotope's tabulated quadrupole moment Q (Stone, IAEA, INDC(NDS)-0833, 2021). A site's number counts its element's sites in the structure's order.", "Spin–orbit coupling is left out, which can move the gradients at and beside Pt. In our tests it moved some heavy elements' by next to nothing, and Bi's in Bi₂Se₃ by over half."], "caution": "Some of these results are doubtful; see the notes after them.", "values": {"sites": {"Ba": {"Vzz_1e21_V_per_m2": -7.27, "asymmetry": 0.0, "isotope": "137Ba", "quadrupole_coupling_size_MHz": 41.5, "highest_NQR_line_MHz": 20.7}, "Pt1": {"Vzz_1e21_V_per_m2": -11.4, "asymmetry": 0.0, "Vzz_axis": "along c"}, "Pt2": {"Vzz_1e21_V_per_m2": 7.61, "asymmetry": 0.3, "Vzz_axis": "along c"}, "Ga1": {"Vzz_1e21_V_per_m2": -3.2, "asymmetry": 0.76, "isotope": "69Ga", "quadrupole_coupling_size_MHz": 13.2, "highest_NQR_line_MHz": 7.23}, "Ga2": {"Vzz_1e21_V_per_m2": 2.24, "asymmetry": 0.03, "isotope": "69Ga", "quadrupole_coupling_size_MHz": 9.26, "highest_NQR_line_MHz": 4.63}}}, "structure": {"cell": {"a": 7.41, "c": 4.119}, "sites": [["Ba", "1a", 0, 0, 0], ["Pt", "1c", "1/3", "2/3", 0], ["Pt", "3k", 0.7933, 0.2067, 0.5], ["Ga", "3j", 0.5335, 0.4665, 0], ["Ga", "3k", 0.2004, 0.7996, 0.5]], "relaxed_in": "r²SCAN", "starting_structure": "a calculated one from the Alexandria database"}, "ground_state": {"method": "r²SCAN", "program": "dft", "energy_above_hull_meV_per_atom": 24, "magnetic_order": "none"}, "notes_on_the_results": {"notes": ["At Pt2, a coarser mesh of k-points changes the gradient by 7%.", "By Löwdin's projections in the DFT code, Pt1's d orbitals hold 8.96 electrons, and dxy + dx²−y² − (dxz + dyz)/2 − dz² is +0.01, with z along the axis of Vzz; Pt2's d orbitals hold 9.00 electrons, and dxy + dx²−y² − (dxz + dyz)/2 − dz² is −0.02, with z along the axis of Vzz. These counts move charge from anions to cations, so they compare only between sites with like neighbours, and to about 0.03 electron. A positive imbalance makes Vzz more positive, but uneven p orbitals, which aren't counted, often outweigh it.", "The gradient at Pt1 and Pt2 is what is left of large parts that cancel.", "At Ba, Ga1 and Ga2, a coarser mesh of k-points may change the gradient by up to a quarter, or by 0.04 × 10²¹ V/m² where it is small.", "We haven't compared a gradient at Pt1 and Pt2 with measurement, so the known error doesn't cover it."]}, "run_times": {"this_property": ["r²SCAN single point with electric field gradients (11 atoms, 1,296 k-points): 27 s on 4 vCPUs (Intel Xeon).", "r²SCAN single point with electric field gradients on a coarser k-mesh as a check (11 atoms, 588 k-points): 35 s on 4 vCPUs (Intel Xeon).", "r²SCAN single point (11 atoms, 588 k-points): 46 s on 4 vCPUs (AMD EPYC).", "Together these used 7.2 vCPU-minutes."]}}